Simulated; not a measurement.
{"formula": "SrCuSn2", "space_group": "Cmcm", "property": "surface energy and work function", "of": {"face": "(1 1 0)", "termination": "Sr, with Sn at 0.64 Å beneath it as cut"}, "method": {"name": "r²SCAN on a slab", "program": "dft", "known_error": "In our r²SCAN tests, work functions were 0.2 eV too low on average and up to 0.7 (37 faces of 16 crystals), and five elements' mean surface energies within 21% of measurement; compounds' are untested."}, "notes": ["The surface stress is rough: in our test on one face of a metal, it went from 0.8 to 1.9 N/m with the mesh and the thickness.", "The cut breaks 17.6 Sr–Sn (3.48 to 3.74 Å), 8.8 Sr–Cu (3.49 Å), 4.4 Cu–Sn (2.73 Å) and 4.4 Sn–Sn (3.24 Å) bonds per nm², for the two new faces together.", "The slab is bare and stoichiometric. A learned potential (PET-OMat) chose its cut and starting positions, from which r²SCAN relaxed it. A reconstruction may have been missed, and no other thickness was tried.", "The values leave out spin–orbit coupling."], "caution": "Some of these results are doubtful; see the notes after them.", "values": {"surface_energy_J_per_m2": 0.64, "work_function_eV": 3.1, "tensile_surface_stress_averaged_over_directions_N_per_m": 0.9, "outer_atoms_move_out_from_slab_middle_A": {"Sr": -0.26}}, "structure": {"cell": {"a": 4.616, "b": 19.429, "c": 4.543}, "sites": [["Sr", "4c", 0, 0.1084, 0.25], ["Cu", "4c", 0, 0.3244, 0.25], ["Sn", "4c", 0, 0.4566, 0.25], ["Sn", "4c", 0, 0.7496, 0.25]], "relaxed_in": "r²SCAN", "starting_structure": "a measured one from the Crystallography Open Database", "slab": {"atoms": 24, "thickness_A": 13.5, "surface_cell": {"a": 4.54, "b": 9.98, "gamma": 90.0}}}, "ground_state": {"method": "r²SCAN", "program": "dft", "energy_above_hull_meV_per_atom": 0, "magnetic_order": "none"}, "notes_on_the_results": {"notes": ["The final run, on a finer mesh than the relaxation's, leaves forces of up to 0.11 eV/Å, so the moves are rough."]}, "run_times": {"this_property": ["The learned potential PET-OMat, first guess at the structure, which DFT may not use (8 atoms): 12 s on 4 vCPUs (AMD EPYC).", "The learned potential PET-OMat, screening and relaxations of candidate slabs, 4 runs (at most 112 atoms): from 28 s (1 face) to 5.2 min (14 faces) on 16 vCPUs (AMD EPYC), summing to 7.0 min.", "r²SCAN relaxation in a fixed cell, 3 runs (cell with vacuum, 5 steps): from 46 s to 80 s (both of those: 24 atoms, 32 k-points) on 16 vCPUs (AMD EPYC), summing to 3.1 min.", "r²SCAN single point, 6 runs: from 19 s (8 atoms, 1,044 k-points) to 52 s (24 atoms, 72 k-points, cell with vacuum) on 16 vCPUs (AMD EPYC), summing to 3.4 min.", "Together these used 3.6 vCPU-hours.", "These runs were for 3 cuts of its faces together."]}}